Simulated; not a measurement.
{"formula": "Mg2PdPt5", "space_group": "Pbam", "property": "orbital make-up of the electronic states", "method": {"name": "r²SCAN, with Löwdin's projections of the states", "program": "our DFT code", "known_error": "In our tests on 61 crystals, our DFT code and VASP agreed within 0.05 eV on a centre and 1 point on a share nine times in ten, but another choice of orbitals often changes a share by 10 to 60% of itself, and typically moves a centre by 0.1 eV, or by 0.3 for an early metal's d and 0.7 for a metal's p."}, "notes": ["Our DFT code projects the states on free atoms' orbitals, made orthogonal by Löwdin's method, and our own script averages over energy, so counts and shares are approximate.", "A shell's centre is the mean energy of the middle 80% of its filled states, over all its element's atoms, and its marks are the means around their 10% and 90% points. Its count includes its share of the bonds, so a formally empty shell has one too.", "Energies are from the Fermi level, and states are counted down to −12 eV. A shell may have gaps between its marks, so its centre is a mean and needn't be a level. Weight in a distant band can pull a mark far out, and the centre too.", "Densities of states are of both spins, and are converged to about 5%, except beside narrow peaks and in dips. Those at the Fermi level are averaged over about 0.1 eV, so beside a steep edge they take in its tail.", "The rest of the states lies in shells that aren't named, such as most elements' outer s, or in no orbital, as between the atoms. Most metals' empty p shells aren't projected on, so their neighbours' counts and shares take in part of that weight.", "These states are calculated without spin–orbit coupling, which would split Pt 5d."], "values": {"filled_shells": {"Pd 4d": {"electrons_per_atom": 9.4, "centre_eV": -2.96, "lower_mark_eV": -5.1, "upper_mark_eV": -1.1}, "Pt 5d": {"electrons_per_atom": 9.1, "centre_eV": -3.25, "lower_mark_eV": -5.5, "upper_mark_eV": -1.0}}, "states_at_the_fermi_level_per_eV_per_atom": 1.03, "mean_states_per_eV_per_atom_in_ranges_from_the_fermi_level": {"−1.5 to 0 eV": 0.9, "−0.3 to 0 eV": 0.84, "0 to 0.3 eV": 0.85, "0 to 1.5 eV": 0.34}, "shares_at_the_fermi_level_percent": {"Pt 5d": 62, "Pd 4d": 11, "the rest": 26}, "states_at_the_fermi_level_per_eV_per_atom_of_its_element": {"Pd 4d": 0.95, "Pt 5d": 1.03}}, "structure": {"cell": {"a": 5.557, "b": 11.108, "c": 3.932}, "sites": [["Mg", "4g", 0.2441, 0.1236, 0], ["Pd", "2b", 0, 0, 0.5], ["Pt", "2d", 0, 0.5, 0.5], ["Pt", "4g", 0.245, 0.3736, 0], ["Pt", "4h", 0.0084, 0.7491, 0.5]], "relaxed_in": "r²SCAN", "starting_structure": "a calculated one from the Alexandria database"}, "ground_state": {"method": "r²SCAN", "program": "our DFT code", "energy_above_hull_meV_per_atom": 1, "magnetic_order": "none"}, "notes_on_the_results": {"notes": ["Within 1.5 eV of the Fermi level the density of states, per eV and atom and averaged over about 0.1 eV, is highest (1.77) at the lower end of that range. Within 1.5 eV of the Fermi level it is lowest (0.11) at the upper end of that range."]}, "run_times": {"this_property": ["Our DFT code, r²SCAN single point with density of states (16 atoms, 252 k-points, 1,224-point k-mesh for the density of states): 44 s on 16 vCPUs (AMD EPYC)."]}}